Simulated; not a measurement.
{"formula": "Ti4AuAlC2", "space_group": "P-6m2", "property": "Mössbauer parameters", "of": {"nucleus": "197Au"}, "method": {"name": "r²SCAN", "program": "dft", "known_error": "Those of linear gold(I) were 11 to 38% too small, and those of square-planar gold(III) up to 1.9 mm/s off, most of all where the measured one is near zero. These runs use the DFT code's usual PAW data, as the ground state did."}, "notes": ["The hyperfine field rests on the calculated magnetic order, leaves out its orbital and dipolar parts, which can be as large, and isn't given as a value. It has hardly been tested at this nucleus, and may be several times off.", "Spin–orbit coupling is left out, which can move the gradients at and beside Au. In our tests it moved some heavy elements' by next to nothing, and Bi's in Bi₂Se₃ by over half.", "The gradients are those of the magnetic state, whose order, uneven filling of the orbitals or slight distortion can give a site a gradient or an asymmetry that the structure's symmetry forbids.", "The line was fitted to shifts from −1.47 to +2.45 mm/s, so one outside that range may be further off."], "caution": "The crystal's structure or ground state is in some doubt; see the notes after the results.", "values": {"sites": {"Au": {"isomer_shift_mm_per_s": null, "quadrupole_splitting_mm_per_s": -3.04, "Vzz_1e21_V_per_m2": -28.6, "asymmetry": 0, "Vzz_axis": "along c", "contact_hyperfine_field_T": null}}}, "structure": {"cell": {"a": 3.057, "c": 13.689}, "sites": [["Ti", "2g", 0, 0, 0.3338], ["Ti", "2h", "1/3", "2/3", 0.1649], ["Au", "1a", 0, 0, 0], ["Al", "1d", "1/3", "2/3", 0.5], ["C", "2i", "2/3", "1/3", 0.2492]], "relaxed_in": "r²SCAN", "starting_structure": "a calculated one from the Open Quantum Materials Database"}, "ground_state": {"method": "r²SCAN", "program": "dft", "energy_above_hull_meV_per_atom": 30, "magnetic_order": "ferromagnetic", "kind_of_order_is_decided_in_this_method": false}, "notes_on_the_results": {"notes": ["The parameters are for atoms at rest. Velocities are for the γ ray of 77.3 keV. The splitting has the sign of eQVzz, for the ground level's tabulated quadrupole moment Q of +547 mb (Stone, IAEA, INDC(NDS)-0833, 2021).", "At Au the isomer shift comes out as +4.10 mm/s.", "At Au the calculation gives a contact hyperfine field of −14.0 T, counted as positive along the crystal's net spin moment.", "By Löwdin's projections in the DFT code, Au's d orbitals hold 9.62 electrons, and dxy + dx²−y² − (dxz + dyz)/2 − dz² is +0.07, with z along the axis of Vzz. These counts move charge from anions to cations, so they compare only between sites with like neighbours, and to about 0.03 electron. A positive imbalance makes Vzz more positive, but uneven p orbitals, which aren't counted, often outweigh it.", "The isomer shift is against a source in Pt, from the density at the nucleus by a straight line that is fitted to the measured shifts of 12 sites. It misses those by nearly a fifth of their range, so the shift isn't given as a value.", "The remaining notes are on the crystal's structure and ground state.", "The magnetic order is undecided, since the lowest states are too close to rank with confidence. DFT often gives a metal weak moments that the real one lacks, so this one's may not be real."]}, "run_times": {"this_property": ["r²SCAN single point with electric field gradients (8 atoms, 4,374 k-points, spin-polarised): 3.0 min on 4 vCPUs (Intel Xeon).", "r²SCAN single point with electric field gradients on a coarser k-mesh as a check (8 atoms, 2,205 k-points, spin-polarised): 5.8 min on 4 vCPUs (Intel Xeon).", "r²SCAN single point (8 atoms, 1,024 k-points, spin-polarised): 89 s on 4 vCPUs (AMD EPYC).", "Together these used 41 vCPU-minutes."]}}